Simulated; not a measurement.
{"formula": "Sr3Ir7Zn2", "space_group": "R-3m", "property": "orbital make-up of the electronic states", "method": {"name": "r²SCAN, with Löwdin's projections of the states", "program": "our DFT code", "known_error": "In our tests on 61 crystals, our DFT code and VASP agreed within 0.05 eV on a centre and 1 point on a share nine times in ten, but another choice of orbitals often changes a share by 10 to 60% of itself, and typically moves a centre by 0.1 eV, or by 0.3 for an early metal's d and 0.7 for a metal's p."}, "notes": ["Our DFT code projects the states on free atoms' orbitals, made orthogonal by Löwdin's method, and our own script averages over energy, so counts and shares are approximate.", "A shell's centre is the mean energy of the middle 80% of its filled states, over all its element's atoms, and its marks are the means around their 10% and 90% points. Its count includes its share of the bonds, so a formally empty shell has one too.", "In our tests against measurement (in arXiv:1505.05245 and arXiv:2007.11150), r²SCAN put the d states of Zn and Cd 1.6 to 3.2 eV too high.", "Energies are from the Fermi level, and states are counted down to −12 eV, or −17 for Zn 3d. A shell may have gaps between its marks, so its centre is a mean and needn't be a level. Weight in a distant band can pull a mark far out, and the centre too.", "Densities of states are of both spins, and are converged to about 5%, except beside narrow peaks and in dips. Those at the Fermi level are averaged over about 0.1 eV, so beside a steep edge they take in its tail.", "The rest of the states lies in shells that aren't named, such as most elements' outer s, or in no orbital, as between the atoms. Most metals' empty p shells aren't projected on, so their neighbours' counts and shares take in part of that weight.", "The empty d shell of Sr is projected on for the shares, and not for the counts.", "The d shell of Sr is wide enough to take in part of the neighbours' states, so its weight at the Fermi level can be too high.", "These states are calculated without spin–orbit coupling, which would split Ir 5d."], "caution": "The crystal's structure or ground state is in some doubt; see the notes after the results.", "values": {"filled_shells": {"Ir 5d": {"electrons_per_atom": 8.2, "centre_eV": -2.49, "lower_mark_eV": -4.7, "upper_mark_eV": -0.5}, "Zn 3d": {"electrons_per_atom": 10.0, "centre_eV": -7.18, "lower_mark_eV": -7.4, "upper_mark_eV": -6.4}}, "states_at_the_fermi_level_per_eV_per_atom": 0.65, "mean_states_per_eV_per_atom_in_ranges_from_the_fermi_level": {"−1.5 to 0 eV": 1.08, "−0.3 to 0 eV": 0.79, "0 to 0.3 eV": 0.52, "0 to 1.5 eV": 0.51}, "shares_at_the_fermi_level_percent": {"Ir 5d": 89, "Sr 4d": 4, "Zn 3d": 1, "the rest": 6}, "states_at_the_fermi_level_per_eV_per_atom_of_its_element": {"Sr 4d": 0.095, "Ir 5d": 0.99, "Zn 3d": 0.02}}, "structure": {"cell": {"a": 5.453, "c": 25.41}, "sites": [["Sr", "3a", 0, 0, 0], ["Sr", "6c", 0, 0, 0.1406], ["Ir", "3b", 0, 0, 0.5], ["Ir", "18h", 0.1635, 0.8365, 0.2515], ["Zn", "6c", 0, 0, 0.3352]], "relaxed_in": "r²SCAN", "starting_structure": "a guess, made by putting other elements into another crystal's structure, and relaxing or resizing it with learned potentials"}, "ground_state": {"method": "r²SCAN", "program": "our DFT code", "energy_above_hull_meV_per_atom": 0, "magnetic_order": "ferromagnetic", "kind_of_order_is_decided_in_this_method": false}, "notes_on_the_results": {"notes": ["Within 1.5 eV of the Fermi level the density of states, per eV and atom and averaged over about 0.1 eV, is highest (1.54) at −0.50 eV. Within 1.5 eV of the Fermi level it is lowest (0.28) at the upper end of that range.", "The remaining notes are on the crystal's structure and ground state.", "The magnetic order is undecided, since the lowest states are too close to rank with confidence. DFT often gives a metal weak moments that the real one lacks, so this one's may not be real.", "The moments vanish in a run with spin–orbit coupling, so the magnetic order that is given may exist only without it."]}, "run_times": {"this_property": ["Our DFT code, r²SCAN single point with density of states, 4 runs (12 atoms, 14×14×14 k-mesh for the density of states, spin-polarised): from 92 s (8×8×8 k-mesh) to 2.5 min (12×12×12 k-mesh) on 16 vCPUs (AMD EPYC), summing to 8.2 min.", "Of these, the runs added for the analysis of the shells (methods run: r²SCAN) used 67 vCPU-minutes.", "Of these, the runs added for the analysis of the Fermi level (methods run: r²SCAN) used 64 vCPU-minutes.", "A calculation may also rest on runs that weren't added for it."]}}